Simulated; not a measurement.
{"formula": "Hf2Pd3Hg", "space_group": "P4mm", "property": "relaxed structure and formation energy", "method": {"name": "r²SCAN", "program": "our DFT code", "known_error": "On alloys and other crystals with few anions or none in our tests, it missed measured formation enthalpies by 0.05 eV per atom and volumes by 1.5% on average. Its competing phases and elements may have used any of our builds. Put on one zero, their energies agreed within 0.13 meV per atom in nine of ten, but about one magnetic run in fifty ended in another state."}, "notes": ["A learned potential took the relaxation's first steps, and DFT finished it. No distortion of lower symmetry was looked for, except any that an order of spins or orbitals brings, so the crystal may be unstable against one.", "The values with spin–orbit coupling rest on a further run, with no atom moved. All the others leave it out. In our tests on six compounds, our DFT code and VASP differed by 0.01 eV per atom on average in the coupling's effect on the formation energy.", "The hull is built from a list of measured and predicted phases of these elements, in the same method. Most of those were relaxed by a learned potential and then loosely by DFT, which in a few left the potential's cell as it was.", "In our tests the cohesive energies of 22 transition metals missed by 0.4 eV per atom on average, and a compound carries its elements' errors in proportion.", "The states at the Fermi level are averaged over about 0.1 eV.", "A label such as Hf1 counts that element's sites, in the structure's order.", "Our list of phases has no other structure of this formula, so none was compared."], "values": {"formation_energy_eV_per_atom": -0.692, "energy_above_hull_meV_per_atom": 0, "cohesive_energy_eV_per_atom": 4.94, "band_gap_eV": 0.0, "states_at_fermi_level_per_eV_per_atom": 0.37, "unenhanced_sommerfeld_coefficient_mJ_per_K2_per_mol_of_atoms": 0.87, "density_g_per_cm3": 13.75, "volume_Å3_per_atom": 17.65, "magnetic_order": "none", "formation_energy_with_spin_orbit_eV_per_atom": -0.714, "band_gap_with_spin_orbit_eV": 0.0, "states_at_fermi_level_with_spin_orbit_per_eV_per_atom": 0.36, "dimensions_of_bonding": 3, "is_polar": true, "nearest_neighbours_Å": {"Hf–Pd": 2.75, "Pd–Pd": 2.83, "Pd–Hg": 2.87}, "neighbours": {"Hf1": "6 Pd (4 at 2.75, 1 at 2.78 and 1 at 3.16 Å), 4 Hg at 2.98 Å and 4 Hf at 3.48 Å", "Hf2": "9 Pd (4 at 2.79, 1 at 2.87 and 4 at 2.88 Å), 1 Hg at 2.98 Å and 4 Hf at 3.48 Å", "Pd1": "5 Hf (1 at 2.78 and 4 at 2.79 Å) and 5 Pd (1 at 2.83 and 4 at 2.90 Å)", "Pd2": "1 Pd at 2.83 Å, 4 Hg at 2.87 Å and 5 Hf (4 at 2.88 and 1 at 3.16 Å)", "Pd3": "5 Hf (4 at 2.75 and 1 at 2.87 Å), 4 Pd at 2.90 Å and 1 Hg at 2.92 Å", "Hg": "5 Pd (4 at 2.87 and 1 at 2.92 Å) and 5 Hf at 2.98 Å"}, "shortest_distances_of_other_pairs_Å": {"Hg–Hg": 3.48}, "lowest_mixture_of_other_formulas": [{"formula": "Hf3Pd5", "space_group": "P4/mmm", "share_of_atoms": 0.667, "formation_energy_eV_per_atom": -0.797, "structure_is_by_analogy": true}, {"formula": "Hf2Pd2Hg", "space_group": "P4_2/mnm", "share_of_atoms": 0.208, "formation_energy_eV_per_atom": -0.563, "structure_is_by_analogy": true}, {"formula": "Hg", "share_of_atoms": 0.125}], "energy_above_that_mixture_meV_per_atom": -43}, "structure": {"cell": {"a": 3.475, "c": 8.768}, "sites": [["Hf", "1a", 0, 0, 0], ["Hf", "1b", 0.5, 0.5, 0.4686], ["Pd", "1a", 0, 0, 0.3169], ["Pd", "1a", 0, 0, 0.6399], ["Pd", "1b", 0.5, 0.5, 0.1408], ["Hg", "1b", 0.5, 0.5, 0.808]], "relaxed_in": "r²SCAN", "before_relaxation": {"source": "a calculated one from the Open Quantum Materials Database", "space_group": "P4mm", "cell": {"a": 3.496, "c": 8.808}, "sites": [["Hf", "1a", 0, 0, 0], ["Hf", "1b", 0.5, 0.5, 0.4688], ["Pd", "1a", 0, 0, 0.3175], ["Pd", "1a", 0, 0, 0.6395], ["Pd", "1b", 0.5, 0.5, 0.1404], ["Hg", "1b", 0.5, 0.5, 0.8082]]}}, "notes_on_the_results": {"notes": ["The formation energy is relative to hcp Hf, fcc Pd (ferromagnetic in r²SCAN, unlike the real metal; the moments lower that metal by about 10 meV per Pd atom) and solid Hg.", "The relaxed crystal is itself among the listed phases, one from OQMD.", "No lower state came from starting with parallel or opposed spins."]}, "run_times": {"relaxation_and_ground_state": ["The learned potential PET-MAD, first guess at the structure, which DFT may not use (6 atoms): 12 s on 4 vCPUs (Intel Xeon).", "Our DFT code, r²SCAN single point, 12 runs: from 6 s (6 atoms, 294 k-points, light settings) to 52 s (12 atoms, 147 k-points, spin-polarised, light settings) on 4 vCPUs, summing to 4.5 min.", "Our DFT code, r²SCAN relaxation (6 atoms, 384 k-points, 5 steps): 24 s on 4 vCPUs (Intel Xeon 6975P-C).", "Our DFT code, r²SCAN single point with band energies (6 atoms, 384 k-points, bands at 205 k-points): 16 s on 4 vCPUs (AMD EPYC 9R45).", "Our DFT code, r²SCAN single point with density of states (6 atoms, 216 k-points, 1,728-point k-mesh for the density of states): 17 s on 4 vCPUs (Intel Xeon 6975P-C).", "Our DFT code, r²SCAN+SOC single point with density of states (6 atoms, 216 k-points, 1,728-point k-mesh for the density of states): 70 s on 4 vCPUs (Intel Xeon 6975P-C).", "Together these used 27 vCPU-minutes."]}}